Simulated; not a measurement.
{"formula": "YCuGe2", "space_group": "P2_1/m", "property": "relaxed structure and formation energy", "method": {"name": "r²SCAN", "program": "dft", "known_error": "On alloys and other crystals with few anions or none in our tests, it missed measured formation enthalpies by 0.05 eV per atom and volumes by 1.5% on average. Its competing phases and elements may have used any of our builds. Put on one zero, their energies agreed within 0.13 meV per atom in nine of ten, but about one magnetic run in fifty ended in another state."}, "notes": ["A learned potential took the relaxation's first steps, and DFT finished it. No distortion of lower symmetry was looked for, except any that an order of spins or orbitals brings, so the crystal may be unstable against one.", "The hull is built from a list of measured and predicted phases of these elements, in the same method. Most of those were relaxed by a learned potential and then loosely by DFT, which in a few left the potential's cell as it was.", "In our tests the cohesive energies of 22 transition metals missed by 0.4 eV per atom on average, and a compound carries its elements' errors in proportion.", "The states at the Fermi level are averaged over about 0.1 eV.", "A label such as Ge1 counts that element's sites, in the structure's order.", "The formation energy is relative to hcp Y (ferromagnetic in r²SCAN, unlike the real metal; the moments lower that metal by about 40 meV per Y atom), fcc Cu and diamond Ge."], "values": {"formation_energy_eV_per_atom": -0.542, "energy_above_hull_meV_per_atom": 64, "cohesive_energy_eV_per_atom": 4.49, "band_gap_eV": 0.0, "states_at_fermi_level_per_eV_per_atom": 0.13, "unenhanced_sommerfeld_coefficient_mJ_per_K2_per_mol_of_atoms": 0.31, "density_g_per_cm3": 6.68, "volume_Å3_per_atom": 18.49, "magnetic_order": "none", "dimensions_of_bonding": 3, "is_polar": false, "nearest_neighbours_Å": {"Cu–Ge": 2.44, "Ge–Ge": 2.5, "Y–Ge": 2.93}, "neighbours": {"Y": "11 Ge at 2.93 to 3.62 Å and 4 Cu (1 at 3.01, 2 at 3.18 and 1 at 3.33 Å)", "Cu": "4 Ge (2 at 2.44, 1 at 2.45 and 1 at 2.47 Å), 2 Cu at 2.62 Å and 4 Y (1 at 3.01, 2 at 3.18 and 1 at 3.33 Å)", "Ge1": "4 Cu (2 at 2.44, 1 at 2.45 and 1 at 2.47 Å), 1 Ge at 2.50 Å and 4 Y (2 at 3.01 and 2 at 3.34 Å) [1 more Y at 3.62 Å]", "Ge2": "3 Ge at 2.50 Å and 6 Y (3 at 2.93 to 3.01 and 3 at 3.45 to 3.55 Å)"}, "lowest_mixture_of_other_formulas": [{"formula": "YCu2Ge2", "space_group": "I4/mmm", "share_of_atoms": 0.357, "formation_energy_eV_per_atom": -0.552, "structure_is_from": "the Materials Project"}, {"formula": "Y3Cu2Ge4", "space_group": "C2/m", "share_of_atoms": 0.321, "formation_energy_eV_per_atom": -0.77, "structure_is_from": "Alexandria"}, {"formula": "Y2CuGe6", "space_group": "Cmce", "share_of_atoms": 0.321, "formation_energy_eV_per_atom": -0.504, "structure_is_by_analogy": true}], "energy_above_that_mixture_meV_per_atom": 64}, "structure": {"cell": {"a": 4.226, "b": 4.132, "c": 8.704, "beta": 103.28}, "sites": [["Y", "2e", 0.1199, 0.25, 0.2187], ["Cu", "2e", 0.8079, 0.25, 0.4969], ["Ge", "2e", 0.3744, 0.25, 0.6456], ["Ge", "2e", 0.3719, 0.25, 0.9324]], "relaxed_in": "r²SCAN", "before_relaxation": {"source": "a calculated one from the Alexandria database", "space_group": "P2_1/m", "cell": {"a": 4.232, "b": 4.183, "c": 8.8, "beta": 103.47}, "sites": [["Y", "2e", 0.1193, 0.25, 0.2179], ["Cu", "2e", 0.8035, 0.25, 0.497], ["Ge", "2e", 0.3724, 0.25, 0.6463], ["Ge", "2e", 0.3728, 0.25, 0.9326]]}}, "notes_on_the_results": {"notes": ["Another structure of this formula, one built by analogy in space group Cmcm, lies 15 meV per atom below the crystal. That structure has a formation energy of −0.557 eV per atom and 18.3 Å³ per atom, and is listed with 8 atoms in its primitive cell. On its own mesh of k-points, that structure's gap is zero in r²SCAN.", "No lower state came from starting with parallel spins.", "Its electrons could fill whole bands, but these overlap the next by at least 0.74 eV."]}, "run_times": {"relaxation_and_ground_state": ["The learned potential PET-MAD, first guess at the structure, which DFT may not use (8 atoms): 11 s on 4 vCPUs (AMD EPYC).", "r²SCAN single point, 2 runs (8 atoms): 11 s (252 k-points, light settings) and 12 s (60 k-points, spin-polarised) on 4 vCPUs (AMD EPYC).", "r²SCAN single point, 3 runs (8 atoms): from 9 s (252 k-points, spin-polarised, light settings) to 11 s (576 k-points) on 16 vCPUs (AMD EPYC), summing to 29 s.", "r²SCAN relaxation (8 atoms, 252 k-points, 6 steps): 15 s on 16 vCPUs (AMD EPYC).", "r²SCAN single point with band energies (8 atoms, 324 k-points, bands at 431 k-points): 7 s on 16 vCPUs (AMD EPYC).", "Together these used 16 vCPU-minutes."]}}